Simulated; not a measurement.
{"formula": "Pd2Cu2Ag2Au", "space_group": "C2/m", "property": "optical response and colour of a metal", "method": {"name": "r²SCAN", "program": "dft", "known_error": "In our tests on 21 metals, its reflectance near 633 nm missed the measured one by 4 percentage points in the median, but by 19 to 28 in copper, TiN and AuAl₂, and in an earlier test by 38 in VN."}, "notes": ["The spectrum is that of independent particles, without local fields or spin–orbit coupling. The free electrons' damping isn't calculated, but taken as 0.1 eV. The transitions between bands are smeared by 0.1 eV, and their lifetimes, which would smooth peaks and dips, are left out.", "A reflectance is a flat surface's at normal incidence, and the colour is that of its mirror reflection in daylight. They and ε are means over polarisations. The film is free-standing and has that mean ε, and the sunlight is AM1.5G. The sphere is far smaller than the wavelength, and a value for a range is a mean over photon energy.", "r²SCAN puts the filled d bands of Cu and Ag too high, so any transitions from them begin too low, in a true metal by some tenths of an eV.", "The lowest plasmon is taken as the first energy at which ε₁ rises through zero with an ε₂ under 2, or under 5 if that zero is sharp."], "values": {"unscreened_plasma_energy_of_free_electrons_eV": 6.0, "least_unscreened_plasma_energy_over_polarisations_eV": 5.64, "polarisation_of_plasmon_and_onset": "in the direction in which the crystal conducts best", "lowest_plasmon_eV": null, "interband_onset_eV": null, "reflectance_percent": {"450 nm": 54, "550 nm": 59, "633 nm": 63, "650 nm": 64}, "permittivity_at_633_nm": {"ε1": -8.9, "ε2": 15}, "interband_ε2": {"0.5 eV": 67, "0.75 eV": 34, "1 eV": 20, "1.25 eV": 18, "1.5 eV": 18, "2 eV": 14, "3 eV": 9.4, "5 eV": 4.5}, "plasmonic_quality_−ε1/ε2_at_633_nm": 0.6, "colour_CIELAB": {"L*": 82, "a*": 1, "b*": 6, "C*": 6}, "sunlight_absorbed_by_an_opaque_piece_percent": 32, "daylight_through_a_10_nm_film_percent": 31, "width_of_hyperbolic_range_eV": 0.0, "absorption_of_a_small_sphere_in_water_um2_per_um3": {"400 to 700 nm": 22, "700 to 1350 nm": 5.0}, "mean_interband_ε2_from_800_to_2500_nm": 27}, "structure": {"cell": {"a": 8.619, "b": 3.964, "c": 6.255, "beta": 100.22}, "sites": [["Pd", "4i", 0.1441, 0, 0.4284], ["Cu", "4i", 0.2866, 0, 0.8504], ["Ag", "4i", 0.4221, 0, 0.2775], ["Au", "2a", 0, 0, 0]], "relaxed_in": "r²SCAN", "starting_structure": "a calculated one from the Alexandria database"}, "ground_state": {"method": "r²SCAN", "program": "dft", "energy_above_hull_meV_per_atom": 70, "magnetic_order": "none"}, "notes_on_the_results": {"notes": ["The free electrons' plasma energy is 6.00 eV (6.4 at 10° from a, 6.0 along b and 5.6 nearly perpendicular to the ab plane). The plasmon is given for light polarised in the direction in which the crystal conducts best. That polarisation's ε₁ first rises through zero at 6.84 eV, but with an ε₂ of 3.0 that is too damped to count as a plasmon. With such a loss a zero counts only if its width is under a fifth of its energy, and this one's width is more than that energy. That polarisation has no plasmon up to 24 eV.", "For light polarised in the direction in which the crystal conducts best, the ε₂ of the transitions between bands is already over 1 at 0.3 eV, the lowest energy that is looked at, so no onset is given.", "At 633 nm, depending on the polarisation, the reflectance runs from 60 to 66%, a contrast of 6 points.", "The absorption of a small sphere of it in water has no strong, clear peak between 0.5 and 5 eV, but rises to 98 μm² per μm³ by 5 eV. The sphere's plasmon needs ε₁ near −3.5 and a small ε₂.", "From 6.67 eV to 7.00 eV, ε₁ is negative for one polarisation and positive for another. But to count as hyperbolic it has to be larger in size than ε₂ in both, and no such range is 0.05 eV wide. Within that stretch it comes nearest at 6.82 eV, where ε is −0.14 + 3.1i along b and 0.13 + 3.0i at 44° from c."]}, "run_times": {"this_property": ["r²SCAN single point with independent-particle optics (7 atoms, 600 k-points, 300-point k-mesh for the optics, 110 bands, k·p interpolation between the k-points): 92 s on 4 vCPUs (AMD EPYC)."]}}